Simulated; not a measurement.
{"formula": "Fe(CF3SO3)2·6H2O", "space_group": "P-1", "property": "electric field gradients and quadrupole couplings", "method": {"name": "r²SCAN+U+rVV10 (U = 2.5 eV on Fe)", "program": "dft", "known_error": "In our tests on 74 crystals, none a known magnet or with a U, 83 quadrupole couplings lay typically 10% from the measured ones, but small ones can be far off, and in four salts with nearly degenerate d orbitals Fe's Mössbauer splittings were mostly 1.6 to 3 times too large."}, "notes": ["The gradients are for atoms at rest. Vzz is the tensor's principal value of largest size. A coupling is the size of eQVzz/h, for the isotope's tabulated quadrupole moment Q (Stone, IAEA, INDC(NDS)-0833, 2021). A site's number counts its element's sites in the structure's order.", "The gradients are those of the magnetic state, whose order, uneven filling of the orbitals or slight distortion can give a site a gradient or an asymmetry that the structure's symmetry forbids. Where it makes a site's atoms differ, the largest is given. An NQR line leaves out the hyperfine field of that order, which would split it.", "Our tests had no ²H. Where water or a CH₃, NH₃ or NH₄ group turns, a measured coupling is an average, and can be far smaller.", "The remaining notes are on the crystal's structure and ground state.", "In our tests on oxides, the gap in r²SCAN with a U missed measured ones by 0.5 eV on average, and was about as often too wide as too narrow.", "r²SCAN+U+rVV10 can choose the wrong magnetic order, or give one to a crystal that really has none.", "With a U, an order of the d orbitals can distort a crystal far more than it really does."], "caution": "The crystal's structure or ground state is in some doubt; see the notes after the results.", "values": {"sites": {"Fe": {"Vzz_1e21_V_per_m2": 19.3, "asymmetry": 0.31}, "H1": {"Vzz_1e21_V_per_m2": 3.82, "asymmetry": 0.13, "isotope": "2H", "quadrupole_coupling_size_MHz": 0.264, "highest_NQR_line_MHz": 0.207}, "H2": {"Vzz_1e21_V_per_m2": 3.71, "asymmetry": 0.13, "isotope": "2H", "quadrupole_coupling_size_MHz": 0.256, "highest_NQR_line_MHz": 0.201}, "H3": {"Vzz_1e21_V_per_m2": 3.65, "asymmetry": 0.12, "isotope": "2H", "quadrupole_coupling_size_MHz": 0.252, "highest_NQR_line_MHz": 0.197}, "H4": {"Vzz_1e21_V_per_m2": 3.72, "asymmetry": 0.14, "isotope": "2H", "quadrupole_coupling_size_MHz": 0.257, "highest_NQR_line_MHz": 0.201}, "H5": {"Vzz_1e21_V_per_m2": 3.64, "asymmetry": 0.14, "isotope": "2H", "quadrupole_coupling_size_MHz": 0.252, "highest_NQR_line_MHz": 0.197}, "H6": {"Vzz_1e21_V_per_m2": 3.67, "asymmetry": 0.15, "isotope": "2H", "quadrupole_coupling_size_MHz": 0.254, "highest_NQR_line_MHz": 0.199}, "C": {"Vzz_1e21_V_per_m2": -3.36, "asymmetry": 0.01}, "S": {"Vzz_1e21_V_per_m2": 0.41, "asymmetry": 0.51, "isotope": "33S", "quadrupole_coupling_size_MHz": 0.696, "highest_NQR_line_MHz": 0.363}, "O1": {"Vzz_1e21_V_per_m2": -13.7, "asymmetry": 0.76, "Vzz_axis": "at 84° to the line to its nearest atom, an H", "isotope": "17O", "quadrupole_coupling_size_MHz": 8.45, "highest_NQR_line_MHz": 2.33}, "O2": {"Vzz_1e21_V_per_m2": -14.6, "asymmetry": 0.71, "Vzz_axis": "at 86° to the line to its nearest atom, an H", "isotope": "17O", "quadrupole_coupling_size_MHz": 9.03, "highest_NQR_line_MHz": 2.51}, "O3": {"Vzz_1e21_V_per_m2": 12.4, "asymmetry": 0.22, "Vzz_axis": "towards a neighbouring S", "isotope": "17O", "quadrupole_coupling_size_MHz": 7.69, "highest_NQR_line_MHz": 2.28}, "O4": {"Vzz_1e21_V_per_m2": -14.9, "asymmetry": 0.64, "Vzz_axis": "at 89° to the line to its nearest atom, an H", "isotope": "17O", "quadrupole_coupling_size_MHz": 9.21, "highest_NQR_line_MHz": 2.59}, "O5": {"Vzz_1e21_V_per_m2": 12.1, "asymmetry": 0.19, "Vzz_axis": "towards a neighbouring S", "isotope": "17O", "quadrupole_coupling_size_MHz": 7.51, "highest_NQR_line_MHz": 2.24}, "O6": {"Vzz_1e21_V_per_m2": 12.2, "asymmetry": 0.15, "Vzz_axis": "towards a neighbouring S", "isotope": "17O", "quadrupole_coupling_size_MHz": 7.54, "highest_NQR_line_MHz": 2.25}, "F1": {"Vzz_1e21_V_per_m2": 27.5, "asymmetry": 0.03}, "F2": {"Vzz_1e21_V_per_m2": 27.6, "asymmetry": 0.01}, "F3": {"Vzz_1e21_V_per_m2": 27.6, "asymmetry": 0.01}}}, "structure": {"cell": {"a": 6.47, "b": 6.602, "c": 9.273, "alpha": 74.31, "beta": 69.9, "gamma": 88.3}, "sites": [["Fe", "1a", 0, 0, 0], ["H", "2i", 0.0935, 0.4171, 0.8253], ["H", "2i", 0.1215, 0.814, 0.7714], ["H", "2i", 0.1343, 0.1776, 0.1803], ["H", "2i", 0.1368, 0.6543, 0.1739], ["H", "2i", 0.437, 0.9137, 0.8962], ["H", "2i", 0.4423, 0.1603, 0.8452], ["C", "2i", 0.2729, 0.237, 0.4565], ["S", "2i", 0.4468, 0.3991, 0.2564], ["O", "2i", 0.0006, 0.9035, 0.8007], ["O", "2i", 0.0361, 0.6801, 0.1144], ["O", "2i", 0.3287, 0.6187, 0.7438], ["O", "2i", 0.3458, 0.0328, 0.9058], ["O", "2i", 0.3685, 0.6096, 0.2485], ["O", "2i", 0.3972, 0.2992, 0.1484], ["F", "2i", 0.0613, 0.2695, 0.4779], ["F", "2i", 0.3039, 0.0341, 0.4658], ["F", "2i", 0.3254, 0.2878, 0.5694]], "relaxed_in": "r²SCAN+U+rVV10 (U = 2.5 eV on Fe)", "starting_structure": "a measured one from the Crystallography Open Database"}, "ground_state": {"method": "r²SCAN+U+rVV10", "program": "dft", "energy_above_hull_meV_per_atom": 122, "magnetic_order": "ferromagnetic", "kind_of_order_is_decided_in_this_method": false}, "notes_on_the_results": {"notes": ["By Löwdin's projections, O1's p orbital along the axis of Vzz holds 1.94 electrons, and the two across it 1.58 each on average; O2's p orbital along the axis of Vzz holds 1.96 electrons, and the two across it 1.58 each on average; O4's p orbital along the axis of Vzz holds 1.96 electrons, and the two across it 1.58 each on average. These counts move charge from anions to cations, so they compare only between sites with like neighbours, and to about 0.03 electron. In our tests such counts followed large changes of a gradient, but not always those of about 10%.", "The remaining notes are on the crystal's structure and ground state.", "Its volume ends 13% smaller than in the measured structure from which it began. The calculation leaves out thermal and zero-point expansion.", "The crystal's relaxation began in space group C2/m with 35 atoms in the primitive cell, and didn't keep that symmetry.", "The magnetic order is undecided, since the lowest states are too close to rank with confidence.", "The electrons with a U may settle in several states, and this is the lowest that a search found in this cell."]}, "run_times": {"this_property": ["r²SCAN+U+rVV10 single point with electric field gradients (70 atoms, 60 k-points, spin-polarised): 6.9 min on 16 vCPUs (Intel Xeon).", "r²SCAN+U+rVV10 single point (70 atoms, 60 k-points, spin-polarised): 6.6 min on 16 vCPUs (Intel Xeon).", "Together these used 3.6 vCPU-hours."]}}